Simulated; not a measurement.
{"formula": "NbCo4Ag", "space_group": "F-43m", "property": "Bader charges", "method": {"name": "r²SCAN, with Bader's analysis of the density", "program": "our DFT code", "known_error": "In our tests on over 100 crystals, our DFT code's and VASP's mean charges of an element differed by 0.01 e in the median, and by about 0.3 e at most, in perchlorates, where our DFT code's match a calculation with all the electrons."}, "notes": ["A Bader charge is not an oxidation state: in a salt it's usually smaller, and in an alloy it also counts how the atoms share the space.", "Our own script averages the atoms' charges, and gives any maximum of the density on a bond between two like atoms of a non-metal or metalloid to those atoms.", "Electrons between the atoms, as in an electride, count as an atom's unless the density has a maximum there.", "The remaining notes are on the crystal's structure and ground state.", "r²SCAN puts the magnetic metals Cr, Fe and Co too low in energy beside many of their compounds, so one that has been made can seem unstable, most of all where that element is among its competing phases.", "r²SCAN can give a metal moments that are too large, or that the real one lacks, and can choose the wrong order."], "values": {"mean_charges_e": {"Nb": 1.2, "Co": -0.22, "Ag": -0.34}, "mean_basin_volumes_Å3": {"Nb": 13.9, "Co": 11.8, "Ag": 16.0}}, "structure": {"cell": {"a": 6.757}, "sites": [["Nb", "4a", 0, 0, 0], ["Co", "16e", 0.6256, 0.6256, 0.6256], ["Ag", "4c", 0.25, 0.25, 0.25]], "relaxed_in": "r²SCAN", "starting_structure": "a calculated one from the Alexandria database"}, "ground_state": {"method": "r²SCAN", "program": "our DFT code", "energy_above_hull_meV_per_atom": 114, "magnetic_order": "ferrimagnetic"}, "run_times": {"this_property": ["Our DFT code, r²SCAN single point with Bader charges (6 atoms, 12×12×12 k-mesh, spin-polarised): 87 s on 4 vCPUs (Intel Xeon)."]}}